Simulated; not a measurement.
{"formula": "Na2PdIn2O6", "space_group": "C2/m", "property": "orbital make-up of the electronic states", "method": {"name": "r²SCAN, with Löwdin's projections of the states", "program": "our DFT code", "known_error": "In our tests on 61 crystals, our DFT code and VASP agreed within 0.05 eV on a centre and 1 point on a share nine times in ten, but another choice of orbitals often changes a share by 10 to 60% of itself, and typically moves a centre by 0.1 eV, or by 0.3 for an early metal's d and 0.7 for a metal's p."}, "notes": ["Our DFT code projects the states on free atoms' orbitals, made orthogonal by Löwdin's method, and our own script averages over energy, so counts and shares are approximate.", "A shell's centre is the mean energy of the middle 80% of its filled states, over all its element's atoms, and its marks are the means around their 10% and 90% points. Its count includes its share of the bonds, so a formally empty shell has one too.", "What a shell has below the lowest energy that is counted, as in the 2s bands of N, O and F, is left out, so its count can be short.", "Energies are from the valence-band top, and states are counted down to −12 eV, or −17 for In 5s. A shell may have gaps between its marks, so its centre is a mean and needn't be a level. Weight in a distant band can pull a mark far out, and the centre too.", "The shares of the highest filled and the lowest empty state are means over any states that are degenerate with them. Those within 0.3 eV can differ, since a flatter band nearby can outweigh that state.", "The rest of the states lies in shells that aren't named, such as most elements' outer s, or in no orbital, as between the atoms. Most metals' empty p shells aren't projected on, so their neighbours' counts and shares take in part of that weight.", "These states are calculated without spin–orbit coupling, which would split In 5p.", "The remaining notes are on the crystal's structure and ground state.", "The gap of an oxide of Zn, Cd, In or tetravalent Sn in r²SCAN is often half the real one."], "structure": {"cell": {"a": 5.533, "b": 9.465, "c": 5.74, "beta": 107.21}, "sites": [["Na", "4g", 0, 0.1599, 0], ["Pd", "2c", 0, 0, 0.5], ["In", "4h", 0, 0.336, 0.5], ["O", "4i", 0.2448, 0, 0.3012], ["O", "8j", 0.214, 0.1587, 0.6989]], "relaxed_in": "r²SCAN", "starting_structure": "a calculated one from the Alexandria database"}, "values": {"filled_shells": {"Pd 4d": {"electrons_per_atom": 7.9, "centre_eV": -3.2, "lower_mark_eV": -5.2, "upper_mark_eV": -0.4}, "In 5s": {"electrons_per_atom": 0.6, "centre_eV": -4.37, "lower_mark_eV": -5.7, "upper_mark_eV": -1.7}, "In 5p": {"electrons_per_atom": 0.7, "centre_eV": -3.01, "lower_mark_eV": -5.0, "upper_mark_eV": -0.9}, "O 2p": {"electrons_per_atom": 4.9, "centre_eV": -2.15, "lower_mark_eV": -4.8, "upper_mark_eV": -0.5}}, "shares_within_0.3_eV_of_the_valence_band_top_percent": {"O 2p": 69, "Pd 4d": 26, "In 5p": 1, "the rest": 3}, "shares_within_0.3_eV_of_the_conduction_band_bottom_percent": {"O 2p": 47, "Pd 4d": 41, "In 5p": 4, "the rest": 8}, "shares_of_the_highest_filled_state_percent": {"O 2p": 71, "Pd 4d": 26, "the rest": 4}, "shares_of_the_lowest_empty_state_percent": {"O 2p": 44, "Pd 4d": 41, "In 5p": 5, "the rest": 10}}, "ground_state": {"method": "r²SCAN", "program": "our DFT code", "energy_above_hull_meV_per_atom": 31, "magnetic_order": "none"}, "run_times": {"this_property": ["Our DFT code, r²SCAN single point with density of states (11 atoms, 180 k-points, 1,440-point k-mesh for the density of states): 38 s on 16 vCPUs (Intel Xeon)."]}}